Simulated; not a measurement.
{"formula": "RbGaCr2O8", "space_group": "C2/m", "property": "shifts of the vibrations at Γ with pressure", "method": {"name": "harmonic modes at Γ, from force constants by perturbation theory in r²SCAN, in cells with 2% less and more volume, with the shape and atoms relaxed", "program": "The DFT code, with our own scripts for the modes and their slopes", "known_error": "In our tests on 14 insulators without moments, half of 62 measured slopes, all under 10 cm⁻¹ per GPa, were met within 0.4, and nine in ten within 1.1."}, "notes": ["A Grüneisen parameter is −d ln ν/d ln V, and a slope is that times the frequency over the bulk modulus, both at zero pressure and 0 K.", "In our tests, two codes' Grüneisen parameters differed by up to 0.15 for lines above 170 cm⁻¹, and mostly by up to 0.4 for those from 90 to 150, and none under 90 was compared. For a line near 90 cm⁻¹ that pressure softens fast, they were −5.9 and −4.4.", "Polar modes are taken at their transverse frequencies.", "The cell's angles change too, so the axes' changes needn't add up to the volume's.", "The remaining notes are on the crystal's structure and ground state.", "In a chromate or an alkali metal's vanadate, the gap in r²SCAN can be too wide, as four were by 15 to 23% in our tests."], "values": {"highest_mode_slope_cm-1_per_GPa": 2.8, "highest_mode_gruneisen_parameter": 0.06, "least_gruneisen_parameter_of_modes_from_50_cm-1": -0.01, "modes": [{"frequency_cm-1": 54, "symmetry": "Bu", "allowed_in": "infrared", "gruneisen_parameter": 0.6, "slope_cm-1_per_GPa": 1.4, "kinetic_energy_and_motion": "Rb 76%"}, {"frequency_cm-1": 71, "symmetry": "Au", "allowed_in": "infrared", "gruneisen_parameter": 3.7, "slope_cm-1_per_GPa": 11.0, "kinetic_energy_and_motion": "Rb 76%"}, {"frequency_cm-1": 90, "symmetry": "Bg", "allowed_in": "Raman", "gruneisen_parameter": 3.7, "slope_cm-1_per_GPa": 13.7, "kinetic_energy_and_motion": "O 100%; turns CrO₄ groups"}, {"frequency_cm-1": 107, "symmetry": "Bu", "allowed_in": "infrared", "gruneisen_parameter": 3.0, "slope_cm-1_per_GPa": 13.0, "kinetic_energy_and_motion": "Rb 65%, O 24%"}, {"frequency_cm-1": 119, "symmetry": "Ag", "allowed_in": "Raman", "gruneisen_parameter": 1.7, "slope_cm-1_per_GPa": 8.2, "kinetic_energy_and_motion": "O 65%, Cr 35%; shifts CrO₄ groups"}, {"frequency_cm-1": 134, "symmetry": "Bg", "allowed_in": "Raman", "gruneisen_parameter": 1.7, "slope_cm-1_per_GPa": 9.6, "kinetic_energy_and_motion": "O 58%, Cr 42%; shifts CrO₄ groups"}, {"frequency_cm-1": 140, "symmetry": "Au", "allowed_in": "infrared", "gruneisen_parameter": 0.4, "slope_cm-1_per_GPa": 2.5, "kinetic_energy_and_motion": "O 95%; turns CrO₄ groups"}, {"frequency_cm-1": 144, "symmetry": "Ag", "allowed_in": "Raman", "gruneisen_parameter": 0.8, "slope_cm-1_per_GPa": 4.8, "kinetic_energy_and_motion": "O 61%, Cr 39%; shifts CrO₄ groups"}, {"frequency_cm-1": 149, "symmetry": "Bu", "allowed_in": "infrared", "gruneisen_parameter": 1.7, "slope_cm-1_per_GPa": 10.3, "kinetic_energy_and_motion": "O 65%, Ga 20%; turns CrO₄ groups"}, {"frequency_cm-1": 193, "symmetry": "Au", "allowed_in": "infrared", "gruneisen_parameter": 0.84, "slope_cm-1_per_GPa": 6.7, "kinetic_energy_and_motion": "O 60%, Ga 35%"}, {"frequency_cm-1": 200, "symmetry": "Bg", "allowed_in": "Raman", "gruneisen_parameter": 1.67, "slope_cm-1_per_GPa": 13.8, "kinetic_energy_and_motion": "O 100%; turns CrO₄ groups"}, {"frequency_cm-1": 220, "symmetry": "Bu", "allowed_in": "infrared", "gruneisen_parameter": 0.25, "slope_cm-1_per_GPa": 2.2, "kinetic_energy_and_motion": "Ga 69%, O 18%"}, {"frequency_cm-1": 256, "symmetry": "Au", "allowed_in": "infrared", "gruneisen_parameter": 0.56, "slope_cm-1_per_GPa": 6.0, "kinetic_energy_and_motion": "O 70%, Ga 28%"}, {"frequency_cm-1": 283, "symmetry": "Ag", "allowed_in": "Raman", "gruneisen_parameter": 1.15, "slope_cm-1_per_GPa": 13.5, "kinetic_energy_and_motion": "O 70%, Cr 30%"}, {"frequency_cm-1": 316, "symmetry": "Bu", "allowed_in": "infrared", "gruneisen_parameter": 0.65, "slope_cm-1_per_GPa": 8.5, "kinetic_energy_and_motion": "Ga 50%, O 35%"}, {"frequency_cm-1": 357, "symmetry": "Bu", "allowed_in": "infrared", "gruneisen_parameter": 0.33, "slope_cm-1_per_GPa": 4.8, "kinetic_energy_and_motion": "O 90%; bends CrO₄ groups"}, {"frequency_cm-1": 366, "symmetry": "Au", "allowed_in": "infrared", "gruneisen_parameter": 0.32, "slope_cm-1_per_GPa": 4.9, "kinetic_energy_and_motion": "O 87%; bends CrO₄ groups"}, {"frequency_cm-1": 376, "symmetry": "Ag", "allowed_in": "Raman", "gruneisen_parameter": 0.17, "slope_cm-1_per_GPa": 2.6, "kinetic_energy_and_motion": "O 98%; bends CrO₄ groups"}, {"frequency_cm-1": 399, "symmetry": "Ag", "allowed_in": "Raman", "gruneisen_parameter": 0.31, "slope_cm-1_per_GPa": 5.1, "kinetic_energy_and_motion": "O 81%, Cr 19%; bends CrO₄ groups"}, {"frequency_cm-1": 402, "symmetry": "Bg", "allowed_in": "Raman", "gruneisen_parameter": 0.24, "slope_cm-1_per_GPa": 4.0, "kinetic_energy_and_motion": "O 99%; bends CrO₄ groups"}, {"frequency_cm-1": 404, "symmetry": "Bu", "allowed_in": "infrared", "gruneisen_parameter": 0.35, "slope_cm-1_per_GPa": 5.8, "kinetic_energy_and_motion": "O 81%, Cr 17%; bends CrO₄ groups"}, {"frequency_cm-1": 411, "symmetry": "Bg", "allowed_in": "Raman", "gruneisen_parameter": 0.16, "slope_cm-1_per_GPa": 2.7, "kinetic_energy_and_motion": "O 80%, Cr 20%; bends CrO₄ groups"}, {"frequency_cm-1": 441, "symmetry": "Ag", "allowed_in": "Raman", "gruneisen_parameter": 0.36, "slope_cm-1_per_GPa": 6.6, "kinetic_energy_and_motion": "O 91%; bends CrO₄ groups"}, {"frequency_cm-1": 459, "symmetry": "Au", "allowed_in": "infrared", "gruneisen_parameter": 0.21, "slope_cm-1_per_GPa": 3.9, "kinetic_energy_and_motion": "O 79%, Cr 16%; bends CrO₄ groups"}, {"frequency_cm-1": 468, "symmetry": "Bu", "allowed_in": "infrared", "gruneisen_parameter": 0.27, "slope_cm-1_per_GPa": 5.2, "kinetic_energy_and_motion": "O 75%, Cr 16%; bends CrO₄ groups"}, {"frequency_cm-1": 817, "symmetry": "Bg", "allowed_in": "Raman", "gruneisen_parameter": 0.2, "slope_cm-1_per_GPa": 6.9, "kinetic_energy_and_motion": "O 63%, Cr 37%; stretches Cr–O antisymmetrically"}, {"frequency_cm-1": 865, "symmetry": "Au", "allowed_in": "infrared", "gruneisen_parameter": 0.08, "slope_cm-1_per_GPa": 2.7, "kinetic_energy_and_motion": "O 67%, Cr 33%; stretches Cr–O antisymmetrically"}, {"frequency_cm-1": 868, "symmetry": "Ag", "allowed_in": "Raman", "gruneisen_parameter": 0.07, "slope_cm-1_per_GPa": 2.4, "kinetic_energy_and_motion": "O 69%, Cr 31%; stretches Cr–O antisymmetrically"}, {"frequency_cm-1": 888, "symmetry": "Bu", "allowed_in": "infrared", "gruneisen_parameter": 0.03, "slope_cm-1_per_GPa": 1.1, "kinetic_energy_and_motion": "O 79%, Cr 21%; stretches Cr–O"}, {"frequency_cm-1": 962, "symmetry": "Bu", "allowed_in": "infrared", "gruneisen_parameter": -0.01, "slope_cm-1_per_GPa": -0.2, "kinetic_energy_and_motion": "O 83%, Cr 17%; stretches Cr–O"}, {"frequency_cm-1": 968, "symmetry": "Ag", "allowed_in": "Raman", "gruneisen_parameter": 0.0, "slope_cm-1_per_GPa": 0.2, "kinetic_energy_and_motion": "O 97%; stretches Cr–O symmetrically"}, {"frequency_cm-1": 987, "symmetry": "Bu", "allowed_in": "infrared", "gruneisen_parameter": 0.09, "slope_cm-1_per_GPa": 3.7, "kinetic_energy_and_motion": "O 75%, Cr 25%; stretches Cr–O"}, {"frequency_cm-1": 1038, "symmetry": "Ag", "allowed_in": "Raman", "gruneisen_parameter": 0.06, "slope_cm-1_per_GPa": 2.8, "kinetic_energy_and_motion": "O 69%, Cr 31%; stretches Cr–O antisymmetrically"}], "bulk_modulus_GPa": 24, "percent_change_of_axes_for_1_percent_of_volume": {"a": 0.53, "b": -0.01, "c": 0.42}}, "structure": {"cell": {"a": 8.59, "b": 5.442, "c": 8.035, "beta": 95.94}, "sites": [["Rb", "2a", 0, 0, 0], ["Ga", "2c", 0, 0, 0.5], ["Cr", "4i", 0.3771, 0, 0.695], ["O", "4i", 0.2278, 0, 0.5518], ["O", "4i", 0.3231, 0, 0.8794], ["O", "8j", 0.0159, 0.2491, 0.327]], "relaxed_in": "r²SCAN", "starting_structure": "a calculated one from the Materials Cloud three-dimensional crystals database, as copied in the data set Massive Atomic Diversity"}, "ground_state": {"method": "r²SCAN", "program": "dft", "energy_above_hull_meV_per_atom": 0, "magnetic_order": "none"}, "notes_on_the_results": {"notes": ["A separate calculation of its harmonic spectrum, by frozen waves, found no imaginary mode at its own wavevectors."]}, "run_times": {"this_property": ["r²SCAN relaxation in a fixed cell, 7 runs (12 atoms, 240 k-points): from 13 s (2 steps) to 28 s (6 steps) on 16 vCPUs (AMD EPYC), summing to 2.2 min.", "r²SCAN DFPT Γ-point phonons with their ground state, 3 runs (12 atoms, 96 k-points): 15 to 26 s each on 16 vCPUs, summing to 60 s.", "Together these used 52 vCPU-minutes."]}}